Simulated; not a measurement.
{"formula": "ZrS2", "space_group": "P-3m1", "property": "the optical frequencies, with the atoms that move in each", "method": {"name": "lattice dynamics at Γ, starting from the crystal as relaxed in vdW-DF-cx", "program": "VASP 6.6.1", "run_in": "vdW-DF-cx", "as_run": ["VASP calculated the vibrations at Γ from displacements in vdW-DF-cx, for the relaxed crystal."], "in_general": "The harmonic frequencies at the zone centre of the primitive cell are calculated in the ground state's own method and magnetic order, for a metal or an insulator. They leave out the longitudinal shift, anharmonicity and the rest of the zone, so they can't show that a crystal is stable. Against 15 or more crystals' measurements, r²SCAN's and HSE06's highest frequency was typically 2 or 3% off, more if soft. Our DFT code gives the force constants, or VASP the forces on displaced atoms, from which our own scripts take them. The scripts impose the crystal's symmetry and the acoustic sum rule, and find the modes."}, "notes": ["VASP calculated the vibrations at Γ from displacements in vdW-DF-cx, for the relaxed crystal."], "values": {"lowest_optical_vibration_at_Γ_in_cm⁻¹": 160, "highest_vibration_at_Γ_without_the_longitudinal_shift_in_cm⁻¹": 324}, "structure": {"cell": {"a": 3.635, "c": 5.79}, "sites": [["Zr", "1a", 0, 0, 0], ["S", "2d", "1/3", "2/3", 0.2525]], "relaxed_in": "vdW-DF-cx", "starting_structure": "a calculated one from the Materials Project"}, "notes_on_the_results": {"notes": ["Optical vibrations at Γ in cm⁻¹, each with the element that has the largest share of its kinetic energy: 160 (×2, 59% S), 251 (×2, 100% S), 317 (100% S), 324 (59% S). In a polar crystal these are the transverse frequencies.", "Each element's frequency in cm⁻¹, if one of its atoms moved in every primitive cell, all in step, with the other atoms held, as a root mean square over sites and directions: Zr 147 and S 230. That leaves out the forces between an atom and its own copies, the nearest 3.6 Å away, so an atom that moved alone could be far faster. The root mean square of all the frequencies at Γ, with the three acoustic ones as zero, is 206 cm⁻¹."]}, "run_times": {"this_calculation": ["VASP, vdW-DF-cx forces in one displaced cell for Γ phonons, 4 runs (3 atoms, 450 k-points): 52 to 72 s each on 16 vCPUs, summing to 4.2 min."]}}